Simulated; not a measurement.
{"material": "YTe on InAlAs₂(001)", "family": "metallic compounds on III–V and II–VI semiconductors", "design": {"semiconductor": "InAlAs2", "face": "(001)", "contact": "YTe"}, "name": "YTe on InAlAs₂(001)", "semiconductor": "InAlAs2", "semiconductor_face": "(001)", "contact": "YTe", "contact_structure": "relaxed from COD 9008769", "contact_space_group": "Fm-3m", "spin": "none, so any magnetic order is left out", "terminating_element": null, "segregated_element": null, "method": "Periodic cells of alternating semiconductor and contact, each with two interfaces and its own orientation of the contact, which takes the strain. The learned potential PET-MAD chose each cell's endings and arrangement. Our DFT code then relaxed all but the semiconductor's middle in r²SCAN (PAW, 480 eV). A barrier joins r²SCAN's Fermi level to the bulk's HSE06 band edges through the electrostatic potential in that middle, with spin–orbit coupling in the valence edge. It and the interface energy are means of the cell's two interfaces. The interface energy is against the bulk semiconductor and the strained contact, whose strain energy is the learned potential's, at the chemical potentials given, which are in the middle of any range that is left free, and against the pure element for any added atoms. That with no reservoir has each cell at the potentials that favour it least, of those that the two crystals allow with the difference between the two mixed elements held as given. A relaxation has settled once its forces are under 0.12 eV/Å and the next step promises under 0.03 eV, or once they are under 0.35 eV/Å and two steps have gained under 0.03 eV.", "check_against_measurements": {"summary": "This method failed its comparison with measurements on such contacts. Against 47 published barriers of cleanly laid contacts on III–V crystals, nearly all pure metals and two on an antimony-covered face, it was 0.30 eV off (root mean square), and 0.19 eV too low on average. The difference between two contacts on one crystal was 0.22 eV off, which is worse than the 0.17 eV of predicting none, though the difference between two semiconductors under one metal did beat that. These compounds, the ordered alloys and interface energies are unchecked. So these values are this method's, and aren't known to be a real contact's.", "properties": {}}, "notes": ["arsenic's chemical potential is against its layers as r²SCAN relaxed them, which lie much further apart than in grey arsenic", "every interface is clean and at 0 K; the search lets the outer 3 to 4 Å of each crystal mix, which for a reactive metal can take up most or all of the contact, as that may be only 11 Å thick", "the search is short and can miss the lowest arrangement, and the barriers have no image lowering or band bending", "the k-mesh is shifted to leave out the zone's centre, so states at a band's very edge aren't sampled; a negative barrier means that the Fermi level lies in the band, and its size is rough", "VASP supplied the band edges' small steps from the k-mesh to the true extrema, and the spin–orbit shift", "the two mixed elements' chemical potentials differ as the energies of formation of InAs and AlAs do, or as nearly as the contact allows", "InAlAs₂ is an ordered crystal, which stands for the alloy with equal parts"], "caution": "Some of these results are doubtful; see the notes after them.", "electron_barrier_eV": 0.26, "hole_barrier_eV": 1.1, "hse06_band_gap_eV": 1.36, "interface_energy_J_per_m2": -0.28, "interface_energy_with_no_reservoir_J_per_m2": 0.21, "values_are": "means over the cells", "cells_without_a_result": 0, "barrier_standard_error_eV": 0.16, "barrier_standard_error_is": "from these cells' scatter", "chemical_potentials_against_the_elements_eV": {"In": -0.37, "Al": -0.85, "As": -0.37, "Y": -1.54, "Te": -1.54}, "cells": [{"contact_face": "(110)", "contact_strains_percent": [1.1, -4.7], "area_angstrom2": 103.6, "formula": "Al24As54In24Te21Y26", "electron_barrier_eV": 0.3, "hole_barrier_eV": 1.06, "interface_energy_J_per_m2": -0.18, "rough_electron_barriers_at_the_semiconductors_upper_and_lower_faces_from_the_field_in_its_middle_eV": [0.44, 0.15], "k_mesh": [4, 2, 1], "largest_force_eV_per_angstrom": 0.042, "relaxation_settled": true, "thickest_mixed_layer_angstrom": 5.0, "contact_atoms": 47, "contact_atoms_over_3.6_angstrom_from_the_semiconductors": 31, "structure_from_the_learned_potential": {"lattice_angstrom": [[8.311, 0.0, 0.0], [0.0, 12.467, 0.0], [2.196, 0.967, 39.117]], "species": ["Y", "Y", "Y", "Te", "Te", "Y", "Te", "Te", "As", "Te", "Te", "Te", "Y", "Y", "Y", "Y", "Y", "As", "As", "As", "As", "As", "Y", "In", "In", "In", "In", "In", "In", "As", "As", "As", "As", "As", "As", "Al", "Al", "Al", "Al", "Al", "Al", "As", "As", "As", "As", "As", "As", "In", "In", "In", "In", "In", "In", "As", "As", "As", "As", "As", "As", "Al", "Al", "Al", "Al", "Al", "Al", "As", "As", "As", "As", "As", "As", "In", "In", "In", "In", "In", "In", "As", "As", "As", "As", "As", "As", "Al", "Al", "Al", "Al", "Al", "Al", "As", "As", "As", "As", "As", "As", "In", "In", "In", "In", "In", "In", "As", "As", "As", "As", "As", "As", "Al", "Al", "Al", "Al", "Al", "Y", "Al", "As", "As", "As", "As", "As", "Y", "As", "Y", "Y", "Te", "Te", "Y", "Y", "Y", "Y", "Te", "Te", "Te", "Te", "Y", "Te", "Y", "Te", "Y", "Te", "Y", "Te", "Y", "Te", "Y", "Te", "Y", "Te", "Y", "Te"], "cartesian_positions_angstrom": [[6.087, 2.094, -16.629], [2.062, 8.396, -16.64], [6.142, 8.319, -16.624], [6.161, 11.485, -16.572], [1.925, 11.522, -16.562], [2.004, 2.137, -16.54], [6.105, 5.228, -16.5], [1.984, 5.274, -16.334], [4.062, 8.642, -14.814], [4.09, 2.121, -14.397], [8.332, 8.282, -14.348], [8.132, 2.064, -14.411], [3.962, 11.511, -14.038], [8.21, 11.506, -13.941], [8.013, 5.071, -14.0], [3.175, 6.156, -13.427], [5.772, 8.381, -12.693], [5.779, 5.508, -12.353], [6.073, 11.197, -12.174], [1.933, 12.268, -12.117], [1.577, 4.324, -11.984], [2.939, 8.243, -11.666], [6.184, 0.325, -9.742], [1.953, 2.029, -10.508], [2.181, 10.361, -10.335], [2.123, 6.232, -10.169], [6.201, 6.61, -9.929], [6.27, 9.514, -9.907], [5.994, 2.831, -11.734], [4.138, 2.078, -8.848], [8.198, 2.062, -8.796], [0.06, 6.246, -8.558], [0.085, 10.448, -8.642], [4.117, 6.188, -8.46], [4.174, 10.502, -8.58], [0.07, 0.106, -7.266], [8.307, 4.09, -7.303], [8.347, 8.346, -7.221], [4.075, 0.137, -7.241], [4.163, 4.05, -7.263], [4.141, 8.341, -7.205], [6.234, 0.027, -5.972], [6.244, 4.124, -5.926], [6.248, 8.326, -5.912], [2.068, 0.006, -5.876], [2.071, 4.119, -5.929], [2.083, 8.332, -5.876], [6.233, 10.389, -4.298], [6.233, 2.078, -4.298], [6.233, 6.233, -4.298], [2.078, 10.389, -4.298], [2.078, 2.078, -4.298], [2.078, 6.233, -4.298], [0.0, 10.389, -2.695], [0.0, 2.078, -2.695], [0.0, 6.233, -2.695], [4.156, 10.389, -2.695], [4.156, 2.078, -2.695], [4.156, 6.233, -2.695], [0.0, 0.0, -1.348], [8.311, 4.156, -1.348], [8.311, 8.311, -1.348], [4.156, 0.0, -1.348], [4.156, 4.156, -1.348], [4.156, 8.311, -1.348], [6.233, 0.0, 0.0], [6.233, 4.156, 0.0], [6.233, 8.311, 0.0], [2.078, 0.0, 0.0], [2.078, 4.156, 0.0], [2.078, 8.311, 0.0], [6.233, 10.389, 1.603], [6.233, 2.078, 1.603], [6.233, 6.233, 1.603], [2.078, 10.389, 1.603], [2.078, 2.078, 1.603], [2.078, 6.233, 1.603], [0.0, 10.389, 3.206], [0.0, 2.078, 3.206], [0.0, 6.233, 3.206], [4.156, 10.389, 3.206], [4.156, 2.078, 3.206], [4.156, 6.233, 3.206], [0.0, 0.0, 4.554], [8.311, 4.156, 4.554], [8.311, 8.311, 4.554], [4.156, 0.0, 4.554], [4.156, 4.156, 4.554], [4.156, 8.311, 4.554], [6.226, -0.055, 5.838], [6.237, 4.17, 5.938], [6.221, 8.255, 5.928], [2.085, -0.012, 5.842], [2.086, 4.211, 5.933], [2.08, 8.326, 5.972], [6.193, 2.001, 7.411], [2.137, 2.055, 7.413], [6.288, 10.368, 7.462], [2.038, 10.471, 7.54], [6.245, 6.216, 7.607], [2.108, 6.254, 7.619], [0.003, 1.901, 9.041], [4.189, 10.54, 9.119], [8.25, 10.635, 9.141], [4.194, 1.887, 9.154], [0.012, 6.226, 9.25], [4.197, 6.155, 9.296], [8.283, 8.493, 10.273], [4.25, 8.41, 10.316], [8.285, 3.965, 10.358], [4.26, 3.92, 10.524], [1.993, 1.269, 10.531], [6.453, 12.45, 10.976], [2.839, 11.407, 11.158], [6.282, 9.224, 11.636], [2.128, 9.028, 11.652], [6.306, 3.161, 11.685], [2.076, 3.456, 11.684], [4.234, 12.12, 13.286], [0.002, 9.404, 13.524], [8.289, 12.416, 13.411], [0.0, 2.998, 13.507], [4.235, 9.192, 13.587], [0.022, 6.224, 13.752], [4.192, 6.152, 13.759], [2.148, 12.496, 15.207], [6.169, 12.485, 15.285], [2.13, 6.221, 15.853], [6.239, 6.207, 15.867], [6.214, 3.064, 15.836], [2.127, 3.06, 15.824], [2.09, 9.378, 15.865], [6.296, 9.354, 15.91], [4.167, 9.107, 18.123], [0.032, 6.058, 18.171], [4.16, 2.863, 18.065], [0.015, 12.29, 17.819], [0.068, 9.115, 18.158], [4.175, 6.047, 18.164], [0.022, 2.874, 18.068], [4.163, 12.286, 17.824], [2.131, 6.426, 20.418], [6.221, 3.212, 20.27], [2.082, 12.595, 20.161], [6.276, 9.477, 20.246], [6.232, 6.424, 20.396], [2.113, 3.217, 20.301], [6.257, 12.589, 20.2], [2.126, 9.487, 20.303]]}, "structure_relaxed_in_r2scan": {"lattice_angstrom": [[8.311, 0.0, 0.0], [0.0, 12.467, 0.0], [2.168, 0.867, 39.14]], "species": ["Y", "Y", "Y", "Te", "Te", "Y", "Te", "Te", "As", "Te", "Te", "Te", "Y", "Y", "Y", "Y", "Y", "As", "As", "As", "As", "As", "Y", "In", "In", "In", "In", "In", "In", "As", "As", "As", "As", "As", "As", "Al", "Al", "Al", "Al", "Al", "Al", "As", "As", "As", "As", "As", "As", "In", "In", "In", "In", "In", "In", "As", "As", "As", "As", "As", "As", "Al", "Al", "Al", "Al", "Al", "Al", "As", "As", "As", "As", "As", "As", "In", "In", "In", "In", "In", "In", "As", "As", "As", "As", "As", "As", "Al", "Al", "Al", "Al", "Al", "Al", "As", "As", "As", "As", "As", "As", "In", "In", "In", "In", "In", "In", "As", "As", "As", "As", "As", "As", "Al", "Al", "Al", "Al", "Al", "Y", "Al", "As", "As", "As", "As", "As", "Y", "As", "Y", "Y", "Te", "Te", "Y", "Y", "Y", "Y", "Te", "Te", "Te", "Te", "Y", "Te", "Y", "Te", "Y", "Te", "Y", "Te", "Y", "Te", "Y", "Te", "Y", "Te", "Y", "Te"], "cartesian_positions_angstrom": [[6.092, 2.151, -16.561], [2.08, 8.489, -16.638], [6.189, 8.363, -16.621], [6.18, 11.517, -16.579], [1.961, 11.579, -16.525], [2.028, 2.201, -16.545], [6.126, 5.268, -16.53], [2.021, 5.333, -16.346], [4.098, 8.68, -14.826], [4.088, 2.155, -14.362], [8.399, 8.304, -14.298], [8.163, 2.088, -14.368], [3.98, 11.548, -14.057], [8.25, 11.526, -13.996], [8.063, 5.097, -14.055], [3.111, 6.284, -13.43], [5.794, 8.399, -12.728], [5.758, 5.524, -12.436], [6.11, 11.221, -12.177], [1.953, 12.295, -12.109], [1.588, 4.341, -11.962], [2.958, 8.272, -11.583], [6.152, 0.402, -9.826], [1.94, 2.058, -10.536], [2.162, 10.402, -10.32], [2.112, 6.229, -10.166], [6.194, 6.573, -10.011], [6.252, 9.53, -9.942], [5.946, 2.868, -11.846], [4.11, 2.077, -8.817], [8.2, 2.054, -8.779], [0.03, 6.234, -8.565], [0.065, 10.436, -8.63], [4.128, 6.174, -8.471], [4.173, 10.501, -8.564], [0.053, 0.091, -7.265], [8.302, 4.081, -7.306], [8.329, 8.332, -7.233], [4.088, 0.129, -7.227], [4.169, 4.05, -7.262], [4.133, 8.329, -7.228], [6.235, 0.02, -5.94], [6.246, 4.126, -5.911], [6.234, 8.322, -5.904], [2.062, 0.004, -5.872], [2.069, 4.128, -5.923], [2.074, 8.325, -5.878], [6.233, 10.389, -4.298], [6.233, 2.078, -4.298], [6.233, 6.233, -4.298], [2.078, 10.389, -4.298], [2.078, 2.078, -4.298], [2.078, 6.233, -4.298], [0.0, 10.389, -2.695], [0.0, 2.078, -2.695], [0.0, 6.233, -2.695], [4.156, 10.389, -2.695], [4.156, 2.078, -2.695], [4.156, 6.233, -2.695], [0.0, 0.0, -1.348], [8.311, 4.156, -1.348], [8.311, 8.311, -1.348], [4.156, 0.0, -1.348], [4.156, 4.156, -1.348], [4.156, 8.311, -1.348], [6.233, 0.0, 0.0], [6.233, 4.156, 0.0], [6.233, 8.311, 0.0], [2.078, 0.0, 0.0], [2.078, 4.156, 0.0], [2.078, 8.311, 0.0], [6.233, 10.389, 1.603], [6.233, 2.078, 1.603], [6.233, 6.233, 1.603], [2.078, 10.389, 1.603], [2.078, 2.078, 1.603], [2.078, 6.233, 1.603], [0.0, 10.389, 3.206], [0.0, 2.078, 3.206], [0.0, 6.233, 3.206], [4.156, 10.389, 3.206], [4.156, 2.078, 3.206], [4.156, 6.233, 3.206], [0.0, 0.0, 4.554], [8.311, 4.156, 4.554], [8.311, 8.311, 4.554], [4.156, 0.0, 4.554], [4.156, 4.156, 4.554], [4.156, 8.311, 4.554], [6.226, -0.038, 5.838], [6.237, 4.17, 5.942], [6.222, 8.272, 5.929], [2.085, -0.004, 5.836], [2.086, 4.22, 5.926], [2.079, 8.327, 5.967], [6.195, 2.003, 7.432], [2.137, 2.066, 7.408], [6.267, 10.393, 7.473], [2.026, 10.478, 7.529], [6.248, 6.227, 7.608], [2.107, 6.256, 7.628], [0.016, 1.924, 9.015], [4.161, 10.567, 9.101], [8.249, 10.678, 9.115], [4.183, 1.903, 9.142], [0.009, 6.246, 9.259], [4.198, 6.167, 9.295], [8.283, 8.536, 10.252], [4.244, 8.434, 10.293], [8.285, 3.972, 10.373], [4.239, 3.932, 10.533], [1.969, 1.301, 10.551], [6.42, 12.468, 11.1], [2.805, 11.435, 11.199], [6.276, 9.236, 11.609], [2.128, 9.041, 11.625], [6.292, 3.169, 11.687], [2.065, 3.477, 11.707], [4.211, 12.135, 13.285], [0.002, 9.403, 13.532], [8.289, 12.425, 13.418], [-0.015, 3.018, 13.531], [4.233, 9.194, 13.573], [0.009, 6.233, 13.687], [4.194, 6.165, 13.688], [2.143, 12.458, 15.272], [6.16, 12.429, 15.352], [2.128, 6.156, 15.792], [6.229, 6.16, 15.818], [6.205, 3.046, 15.819], [2.116, 3.046, 15.802], [2.089, 9.347, 15.804], [6.299, 9.319, 15.868], [4.143, 9.289, 18.066], [0.031, 6.164, 18.116], [4.147, 3.067, 18.068], [0.01, 12.398, 17.846], [0.1, 9.296, 18.12], [4.17, 6.181, 18.089], [0.014, 3.027, 18.074], [4.161, 12.412, 17.828], [2.156, 6.225, 20.386], [6.225, 3.06, 20.3], [2.132, 12.434, 20.204], [6.273, 9.308, 20.255], [6.203, 6.155, 20.375], [2.092, 3.082, 20.35], [6.21, 12.448, 20.256], [2.137, 9.338, 20.332]]}}, {"contact_face": "(100)", "contact_strains_percent": [-4.7, -4.7], "area_angstrom2": 69.1, "formula": "Al16As32In15Te20Y21", "electron_barrier_eV": 0.52, "hole_barrier_eV": 0.84, "interface_energy_J_per_m2": -0.4, "rough_electron_barriers_at_the_semiconductors_upper_and_lower_faces_from_the_field_in_its_middle_eV": [0.92, 0.11], "depth_of_the_deepest_atom_whose_bonding_differs_from_the_bulks_angstrom": 3.5, "k_mesh": [4, 4, 1], "largest_force_eV_per_angstrom": 0.043, "relaxation_settled": true, "thickest_mixed_layer_angstrom": 1.2, "contact_atoms": 41, "contact_atoms_over_3.6_angstrom_from_the_semiconductors": 32, "structure_from_the_learned_potential": {"lattice_angstrom": [[8.311, 0.0, 0.0], [0.0, 8.311, 0.0], [2.078, -0.047, 40.535]], "species": ["Te", "Te", "Te", "Te", "Y", "Y", "Y", "Y", "As", "As", "As", "As", "In", "Y", "In", "In", "Al", "Al", "Al", "Al", "As", "As", "As", "As", "In", "In", "In", "In", "As", "As", "As", "As", "Al", "Al", "Al", "Al", "As", "As", "As", "As", "In", "In", "In", "In", "As", "As", "As", "As", "Al", "Al", "Al", "Al", "As", "As", "As", "As", "In", "In", "In", "In", "As", "As", "As", "As", "Al", "Al", "Al", "Al", "As", "As", "As", "As", "Y", "Y", "Y", "Y", "Te", "Te", "Te", "Te", "Y", "Y", "Y", "Y", "Te", "Te", "Te", "Te", "Y", "Y", "Y", "Y", "Te", "Te", "Te", "Te", "Y", "Y", "Y", "Y", "Te", "Te", "Te", "Te"], "cartesian_positions_angstrom": [[6.23, 0.023, -12.805], [6.23, 4.181, -12.811], [2.074, 0.014, -12.786], [2.075, 4.19, -12.787], [8.302, 6.256, -11.658], [4.155, 6.256, -11.659], [4.149, 2.105, -11.604], [-0.001, 2.105, -11.603], [8.183, 4.342, -9.514], [8.185, 8.166, -9.51], [4.258, 8.159, -9.506], [4.28, 4.346, -9.513], [2.084, 6.201, -8.567], [6.236, 6.244, -8.28], [6.234, 2.066, -9.081], [2.078, 2.046, -9.087], [0.035, 0.746, -7.195], [0.037, 3.426, -7.209], [4.119, 9.06, -7.194], [4.127, 3.424, -7.211], [6.232, -0.036, -5.99], [6.236, 4.192, -5.993], [2.078, -0.011, -5.944], [2.082, 4.167, -5.95], [6.233, 6.233, -4.298], [6.233, 2.078, -4.298], [2.078, 6.233, -4.298], [2.078, 2.078, -4.298], [0.0, 6.233, -2.695], [0.0, 2.078, -2.695], [4.156, 6.233, -2.695], [4.156, 2.078, -2.695], [0.0, 0.0, -1.348], [0.0, 4.156, -1.348], [4.156, 8.311, -1.348], [4.156, 4.156, -1.348], [6.233, 0.0, 0.0], [6.233, 4.156, 0.0], [2.078, 0.0, 0.0], [2.078, 4.156, 0.0], [6.233, 6.233, 1.603], [6.233, 2.078, 1.603], [2.078, 6.233, 1.603], [2.078, 2.078, 1.603], [0.0, 6.233, 3.206], [0.0, 2.078, 3.206], [4.156, 6.233, 3.206], [4.156, 2.078, 3.206], [0.0, 0.0, 4.554], [0.0, 4.156, 4.554], [4.156, 8.311, 4.554], [4.156, 4.156, 4.554], [6.233, -0.006, 5.892], [6.233, 4.15, 5.892], [2.078, -0.006, 5.891], [2.078, 4.15, 5.891], [6.23, 6.227, 7.512], [2.074, 6.227, 7.511], [2.074, 2.072, 7.51], [6.23, 2.072, 7.512], [4.152, 2.068, 9.112], [8.31, 2.068, 9.112], [4.152, 6.224, 9.113], [-0.001, 6.223, 9.113], [8.307, 8.301, 10.474], [8.307, 4.146, 10.474], [4.153, 8.301, 10.474], [4.153, 4.145, 10.474], [2.074, 4.138, 11.85], [6.23, 8.294, 11.852], [2.074, 8.294, 11.85], [6.23, 4.138, 11.852], [2.064, 2.06, 13.762], [6.22, 2.06, 13.763], [2.064, 6.216, 13.761], [6.22, 6.216, 13.762], [8.3, 4.133, 15.049], [8.3, 8.288, 15.05], [4.143, 8.288, 15.05], [4.143, 4.133, 15.049], [8.303, 4.119, 18.084], [8.303, 8.275, 18.085], [4.148, 4.119, 18.084], [4.148, 8.275, 18.085], [6.227, 6.198, 18.581], [6.227, 2.043, 18.58], [2.071, 6.198, 18.58], [2.072, 2.043, 18.58], [6.227, 2.047, 21.958], [6.226, 6.202, 21.955], [2.071, 2.047, 21.958], [2.071, 6.202, 21.954], [4.149, 4.124, 21.373], [4.149, 8.282, 21.373], [8.304, 4.125, 21.371], [8.304, 8.282, 21.372], [4.149, 8.281, 24.492], [4.149, 4.128, 24.492], [8.305, 8.283, 24.492], [8.305, 4.127, 24.491], [2.073, 2.051, 25.025], [2.071, 6.207, 25.018], [6.225, 2.051, 25.026], [6.227, 6.207, 25.018]]}, "structure_relaxed_in_r2scan": {"lattice_angstrom": [[8.311, 0.0, 0.0], [0.0, 8.311, 0.0], [2.074, -0.045, 40.52]], "species": ["Te", "Te", "Te", "Te", "Y", "Y", "Y", "Y", "As", "As", "As", "As", "In", "Y", "In", "In", "Al", "Al", "Al", "Al", "As", "As", "As", "As", "In", "In", "In", "In", "As", "As", "As", "As", "Al", "Al", "Al", "Al", "As", "As", "As", "As", "In", "In", "In", "In", "As", "As", "As", "As", "Al", "Al", "Al", "Al", "As", "As", "As", "As", "In", "In", "In", "In", "As", "As", "As", "As", "Al", "Al", "Al", "Al", "As", "As", "As", "As", "Y", "Y", "Y", "Y", "Te", "Te", "Te", "Te", "Y", "Y", "Y", "Y", "Te", "Te", "Te", "Te", "Y", "Y", "Y", "Y", "Te", "Te", "Te", "Te", "Y", "Y", "Y", "Y", "Te", "Te", "Te", "Te"], "cartesian_positions_angstrom": [[6.232, -0.01, -12.836], [6.232, 4.186, -12.835], [2.076, -0.002, -12.81], [2.076, 4.178, -12.81], [8.307, 6.243, -11.677], [4.157, 6.243, -11.677], [4.161, 2.087, -11.685], [-0.008, 2.087, -11.685], [8.209, 4.342, -9.513], [8.208, 8.14, -9.513], [4.255, 8.14, -9.513], [4.255, 4.342, -9.513], [2.077, 6.237, -8.519], [6.232, 6.239, -8.317], [6.232, 2.084, -9.334], [2.078, 2.077, -9.255], [0.014, 0.753, -7.227], [0.015, 3.41, -7.228], [4.14, 9.064, -7.227], [4.141, 3.41, -7.229], [6.233, -0.035, -5.979], [6.234, 4.193, -5.979], [2.077, -0.023, -5.97], [2.078, 4.18, -5.969], [6.233, 6.233, -4.298], [6.233, 2.078, -4.298], [2.078, 6.233, -4.298], [2.078, 2.078, -4.298], [0.0, 6.233, -2.695], [0.0, 2.078, -2.695], [4.156, 6.233, -2.695], [4.156, 2.078, -2.695], [0.0, 0.0, -1.348], [0.0, 4.156, -1.348], [4.156, 8.311, -1.348], [4.156, 4.156, -1.348], [6.233, 0.0, 0.0], [6.233, 4.156, 0.0], [2.078, 0.0, 0.0], [2.078, 4.156, 0.0], [6.233, 6.233, 1.603], [6.233, 2.078, 1.603], [2.078, 6.233, 1.603], [2.078, 2.078, 1.603], [0.0, 6.233, 3.206], [0.0, 2.078, 3.206], [4.156, 6.233, 3.206], [4.156, 2.078, 3.206], [0.0, 0.0, 4.554], [0.0, 4.156, 4.554], [4.156, 8.311, 4.554], [4.156, 4.156, 4.554], [6.233, -0.004, 5.906], [6.233, 4.153, 5.906], [2.078, -0.003, 5.906], [2.078, 4.152, 5.906], [6.232, 6.23, 7.518], [2.077, 6.23, 7.517], [2.077, 2.074, 7.517], [6.232, 2.074, 7.517], [4.154, 2.07, 9.111], [8.31, 2.07, 9.111], [4.154, 6.226, 9.112], [-0.001, 6.226, 9.112], [8.311, 8.303, 10.483], [8.311, 4.148, 10.483], [4.155, 8.303, 10.483], [4.155, 4.148, 10.483], [2.077, 4.144, 11.861], [6.233, 8.3, 11.861], [2.077, 8.3, 11.861], [6.233, 4.144, 11.861], [2.076, 2.065, 13.783], [6.232, 2.065, 13.783], [2.076, 6.221, 13.783], [6.232, 6.221, 13.783], [8.31, 4.14, 15.061], [8.31, 8.297, 15.062], [4.154, 8.296, 15.062], [4.154, 4.14, 15.062], [8.309, 4.125, 18.139], [8.309, 8.283, 18.139], [4.153, 4.126, 18.139], [4.153, 8.282, 18.139], [6.232, 6.204, 18.543], [6.229, 2.049, 18.551], [2.075, 6.204, 18.543], [2.077, 2.049, 18.551], [6.216, 2.048, 21.925], [6.252, 6.203, 21.902], [2.09, 2.047, 21.925], [2.054, 6.203, 21.902], [4.153, 4.137, 21.334], [4.153, 8.27, 21.334], [8.309, 4.109, 21.325], [8.309, 8.298, 21.325], [4.153, 8.292, 24.451], [4.153, 4.113, 24.451], [8.308, 8.27, 24.437], [8.308, 4.136, 24.437], [2.066, 2.047, 25.043], [2.082, 6.203, 25.014], [6.24, 2.047, 25.044], [6.223, 6.203, 25.014]]}}, {"contact_face": "(100)", "contact_strains_percent": [6.6, 6.6], "area_angstrom2": 86.3, "formula": "Al20As46In20Te20Y22", "electron_barrier_eV": -0.04, "hole_barrier_eV": 1.4, "interface_energy_J_per_m2": -0.26, "rough_electron_barriers_at_the_semiconductors_upper_and_lower_faces_from_the_field_in_its_middle_eV": [-0.12, 0.03], "k_mesh": [4, 4, 1], "largest_force_eV_per_angstrom": 0.058, "relaxation_settled": true, "thickest_mixed_layer_angstrom": 0.0, "contact_atoms": 42, "contact_atoms_over_3.6_angstrom_from_the_semiconductors": 29, "structure_from_the_learned_potential": {"lattice_angstrom": [[4.156, 8.311, 0.0], [-8.311, 4.156, 0.0], [-3.12, 2.17, 42.455]], "species": ["Te", "Te", "Te", "Te", "Y", "Y", "Y", "Y", "Y", "As", "As", "As", "As", "As", "In", "In", "In", "In", "In", "As", "As", "As", "As", "As", "Al", "Al", "Al", "Al", "Al", "As", "As", "As", "As", "As", "In", "In", "In", "In", "In", "As", "As", "As", "As", "As", "Al", "Al", "Al", "Al", "Al", "As", "As", "As", "As", "As", "In", "In", "In", "In", "In", "As", "As", "As", "As", "As", "Al", "Al", "Al", "Al", "Al", "As", "As", "As", "As", "As", "In", "In", "In", "In", "In", "As", "As", "As", "As", "As", "Al", "Al", "Al", "Al", "Al", "As", "As", "As", "As", "As", "Y", "As", "Y", "Y", "Y", "Y", "Te", "Te", "Te", "Te", "Y", "Y", "Y", "Y", "Te", "Te", "Te", "Te", "Y", "Y", "Y", "Y", "Te", "Te", "Te", "Te", "Y", "Y", "Y", "Y", "Te", "Te", "Te", "Te"], "cartesian_positions_angstrom": [[-3.046, 11.628, -15.288], [-1.276, 5.659, -15.251], [-4.961, 7.653, -15.095], [0.735, 10.032, -15.171], [-2.086, 8.619, -15.185], [-4.31, 4.678, -14.431], [-4.215, 10.449, -12.728], [-0.106, 6.106, -12.496], [0.168, 10.146, -12.263], [-2.105, 8.405, -12.089], [-2.16, 4.137, -12.042], [-6.16, 4.001, -12.028], [2.067, 4.39, -11.886], [2.078, 8.119, -11.828], [-6.189, 6.261, -10.53], [-2.373, 6.16, -10.271], [-1.768, 2.076, -10.211], [2.034, 6.169, -9.95], [-2.064, 10.484, -10.06], [-4.01, 2.052, -8.677], [-0.194, 6.246, -8.645], [0.218, 2.089, -8.638], [-4.318, 6.263, -8.626], [-4.133, 10.401, -8.505], [-4.142, 4.16, -7.294], [-4.156, 8.289, -7.203], [0.036, 0.053, -7.214], [-0.017, 4.171, -7.278], [-0.011, 8.304, -7.27], [-6.195, 4.153, -5.91], [-6.258, 8.324, -5.916], [2.078, 8.311, -5.931], [-2.081, 4.147, -5.928], [-2.068, 8.312, -5.902], [-2.078, 10.389, -4.298], [-6.233, 6.233, -4.298], [2.078, 6.233, -4.298], [-2.078, 2.078, -4.298], [-2.078, 6.233, -4.298], [-4.156, 2.078, -2.695], [-4.156, 6.233, -2.695], [-4.156, 10.389, -2.695], [0.0, 2.078, -2.695], [0.0, 6.233, -2.695], [-4.156, 4.156, -1.348], [-4.156, 8.311, -1.348], [0.0, 0.0, -1.348], [0.0, 4.156, -1.348], [0.0, 8.311, -1.348], [-6.233, 4.156, 0.0], [-6.233, 8.311, 0.0], [2.078, 8.311, 0.0], [-2.078, 4.156, 0.0], [-2.078, 8.311, 0.0], [-2.078, 10.389, 1.603], [-6.233, 6.233, 1.603], [2.078, 6.233, 1.603], [-2.078, 2.078, 1.603], [-2.078, 6.233, 1.603], [-4.156, 2.078, 3.206], [-4.156, 6.233, 3.206], [-4.156, 10.389, 3.206], [0.0, 2.078, 3.206], [0.0, 6.233, 3.206], [-4.156, 4.156, 4.554], [-4.156, 8.311, 4.554], [0.0, 0.0, 4.554], [0.0, 4.156, 4.554], [0.0, 8.311, 4.554], [-6.213, 4.082, 5.891], [-6.236, 8.332, 5.896], [2.06, 8.316, 5.948], [-2.087, 4.167, 5.877], [-2.07, 8.325, 5.959], [-6.192, 6.199, 7.38], [-2.097, 6.2, 7.497], [-2.126, 2.14, 7.498], [2.086, 6.222, 7.546], [-2.065, 10.393, 7.607], [0.039, 1.951, 8.931], [-4.186, 6.252, 9.097], [-0.054, 6.14, 9.153], [-4.165, 10.35, 9.194], [-4.109, 2.258, 9.274], [0.023, 8.334, 10.326], [0.39, 3.915, 10.294], [3.934, 8.33, 10.451], [-4.033, 8.242, 10.519], [-4.591, 4.408, 10.644], [1.914, 8.065, 11.952], [-6.067, 8.325, 11.971], [-1.875, 8.436, 11.995], [-6.656, 4.287, 12.002], [-1.104, 3.268, 12.134], [-0.146, 6.023, 12.497], [-2.938, 4.82, 12.533], [-3.787, 2.042, 12.806], [-3.9, 10.252, 12.983], [1.088, 2.396, 13.984], [-3.146, 4.794, 15.372], [-4.425, 7.647, 15.197], [-6.072, 3.561, 15.281], [-1.991, 1.834, 15.332], [-0.071, 5.418, 15.409], [0.09, 5.974, 18.325], [-4.414, 7.692, 18.196], [-2.29, 1.254, 18.239], [-6.252, 3.767, 18.275], [-3.172, 4.712, 18.441], [0.909, 2.558, 18.377], [-1.205, 8.842, 18.211], [3.153, 6.708, 18.138], [1.344, 2.386, 21.435], [-3.592, 4.833, 21.468], [2.642, 6.926, 21.187], [-0.756, 8.619, 21.252], [-2.075, 1.742, 21.248], [-6.418, 3.41, 21.304], [-0.175, 5.484, 21.335], [-4.147, 7.971, 21.241], [-6.128, 3.963, 24.294], [-2.344, 1.306, 24.23], [-4.32, 7.421, 24.225], [-0.022, 5.878, 24.373], [3.114, 6.688, 24.187], [-1.219, 8.815, 24.305], [0.844, 2.663, 24.462], [-3.052, 4.555, 24.486]]}, "structure_relaxed_in_r2scan": {"lattice_angstrom": [[4.156, 8.311, 0.0], [-8.311, 4.156, 0.0], [-3.141, 2.129, 42.459]], "species": ["Te", "Te", "Te", "Te", "Y", "Y", "Y", "Y", "Y", "As", "As", "As", "As", "As", "In", "In", "In", "In", "In", "As", "As", "As", "As", "As", "Al", "Al", "Al", "Al", "Al", "As", "As", "As", "As", "As", "In", "In", "In", "In", "In", "As", "As", "As", "As", "As", "Al", "Al", "Al", "Al", "Al", "As", "As", "As", "As", "As", "In", "In", "In", "In", "In", "As", "As", "As", "As", "As", "Al", "Al", "Al", "Al", "Al", "As", "As", "As", "As", "As", "In", "In", "In", "In", "In", "As", "As", "As", "As", "As", "Al", "Al", "Al", "Al", "Al", "As", "As", "As", "As", "As", "Y", "As", "Y", "Y", "Y", "Y", "Te", "Te", "Te", "Te", "Y", "Y", "Y", "Y", "Te", "Te", "Te", "Te", "Y", "Y", "Y", "Y", "Te", "Te", "Te", "Te", "Y", "Y", "Y", "Y", "Te", "Te", "Te", "Te"], "cartesian_positions_angstrom": [[-3.03, 11.689, -15.308], [-1.282, 5.667, -15.233], [-4.942, 7.763, -15.055], [0.801, 10.056, -15.157], [-2.033, 8.673, -15.22], [-4.319, 4.715, -14.546], [-4.234, 10.386, -12.824], [-0.138, 6.074, -12.488], [0.135, 10.181, -12.287], [-2.115, 8.416, -12.091], [-2.18, 4.129, -11.961], [-6.191, 3.982, -12.036], [2.052, 4.385, -11.811], [2.068, 8.107, -11.815], [-6.209, 6.218, -10.541], [-2.358, 6.223, -10.266], [-1.777, 2.058, -10.217], [2.04, 6.207, -9.941], [-2.094, 10.443, -10.087], [-4.03, 2.037, -8.668], [-0.183, 6.24, -8.596], [0.198, 2.078, -8.615], [-4.318, 6.252, -8.618], [-4.13, 10.396, -8.474], [-4.141, 4.142, -7.312], [-4.161, 8.278, -7.208], [0.035, 0.042, -7.206], [-0.019, 4.166, -7.27], [-0.01, 8.304, -7.265], [-6.189, 4.153, -5.896], [-6.257, 8.319, -5.898], [2.077, 8.31, -5.91], [-2.09, 4.146, -5.913], [-2.072, 8.313, -5.89], [-2.078, 10.389, -4.298], [-6.233, 6.233, -4.298], [2.078, 6.233, -4.298], [-2.078, 2.078, -4.298], [-2.078, 6.233, -4.298], [-4.156, 2.078, -2.695], [-4.156, 6.233, -2.695], [-4.156, 10.389, -2.695], [0.0, 2.078, -2.695], [0.0, 6.233, -2.695], [-4.156, 4.156, -1.348], [-4.156, 8.311, -1.348], [0.0, 0.0, -1.348], [0.0, 4.156, -1.348], [0.0, 8.311, -1.348], [-6.233, 4.156, 0.0], [-6.233, 8.311, 0.0], [2.078, 8.311, 0.0], [-2.078, 4.156, 0.0], [-2.078, 8.311, 0.0], [-2.078, 10.389, 1.603], [-6.233, 6.233, 1.603], [2.078, 6.233, 1.603], [-2.078, 2.078, 1.603], [-2.078, 6.233, 1.603], [-4.156, 2.078, 3.206], [-4.156, 6.233, 3.206], [-4.156, 10.389, 3.206], [0.0, 2.078, 3.206], [0.0, 6.233, 3.206], [-4.156, 4.156, 4.554], [-4.156, 8.311, 4.554], [0.0, 0.0, 4.554], [0.0, 4.156, 4.554], [0.0, 8.311, 4.554], [-6.214, 4.095, 5.88], [-6.238, 8.332, 5.889], [2.062, 8.321, 5.94], [-2.088, 4.175, 5.862], [-2.074, 8.325, 5.946], [-6.184, 6.203, 7.397], [-2.105, 6.2, 7.501], [-2.133, 2.153, 7.493], [2.081, 6.223, 7.54], [-2.076, 10.401, 7.591], [0.027, 1.978, 8.918], [-4.182, 6.256, 9.108], [-0.054, 6.163, 9.123], [-4.171, 10.359, 9.161], [-4.134, 2.251, 9.229], [0.016, 8.349, 10.32], [0.393, 3.943, 10.287], [3.929, 8.34, 10.434], [-4.042, 8.264, 10.52], [-4.592, 4.38, 10.642], [1.909, 8.056, 11.888], [-6.064, 8.348, 11.948], [-1.88, 8.441, 11.964], [-6.669, 4.304, 11.969], [-1.075, 3.276, 12.135], [-0.176, 6.011, 12.509], [-2.96, 4.756, 12.521], [-3.746, 1.992, 12.888], [-3.833, 10.257, 13.074], [1.123, 2.432, 14.024], [-3.128, 4.789, 15.407], [-4.387, 7.664, 15.168], [-6.085, 3.556, 15.274], [-1.96, 1.82, 15.339], [-0.041, 5.41, 15.393], [0.119, 5.981, 18.347], [-4.368, 7.709, 18.213], [-2.29, 1.214, 18.284], [-6.248, 3.725, 18.316], [-3.166, 4.71, 18.427], [0.95, 2.554, 18.36], [-1.206, 8.815, 18.227], [3.154, 6.696, 18.163], [1.334, 2.34, 21.43], [-3.602, 4.792, 21.464], [2.681, 6.968, 21.214], [-0.716, 8.654, 21.288], [-2.044, 1.751, 21.241], [-6.421, 3.397, 21.316], [-0.135, 5.533, 21.331], [-4.166, 7.922, 21.244], [-6.084, 3.973, 24.262], [-2.362, 1.268, 24.211], [-4.303, 7.426, 24.221], [-0.017, 5.928, 24.372], [3.136, 6.666, 24.203], [-1.241, 8.829, 24.338], [0.853, 2.686, 24.485], [-3.015, 4.583, 24.471]]}}], "notes_on_the_results": {"notes": ["in cells 1 and 3 the two interfaces together are rich in the semiconductor's anions, as the search could choose among a face's endings and add atoms; a real contact with fewer to draw on could have another barrier", "at electron barriers under 0.08 eV the Fermi level is inside r²SCAN's own conduction band, whose electrons may hold the barrier up", "in 1 of its 3 cells the two crystals have mixed, so the interface isn't abrupt: the barrier there is that of the mixed layer found, and not of the contact's own crystal and face, and the interface energy includes the heat of that reaction, as far as this thin cell and short search let it go", "the search could add or remove atoms at the chemical potentials given, as if from a reservoir, and the interface energy includes what that gained; had the two crystals been their only source, with pure elements left over or the alloy's proportions shifted, the same cells would give 0.21 J/m², or less if those elements reacted in turn", "along (001) this ordered alloy is a stack of pure planes, and the search tried only three of each face's four endings, so which parent compound's layer meets the contact, and a surplus of up to a plane, may come from that limit or from only a slight preference"]}, "run_times": ["structure search with the learned potential PET-MAD, 4 runs (104 to 149 atoms): 284 to 404 s each on 16 vCPUs (Intel Xeon).", "r²SCAN relaxation in our DFT code, 3 runs (104 to 149 atoms): 176 to 408 s each on 16 vCPUs (AMD EPYC, Intel Xeon).", "r²SCAN single point in our DFT code (149 atoms): 186 s on 60 vCPUs (AMD EPYC).", "r²SCAN single point in our DFT code (104 atoms): 145 s on 16 vCPUs (AMD EPYC).", "r²SCAN single point in our DFT code (128 atoms): 121 s on 60 vCPUs (AMD EPYC)."]}